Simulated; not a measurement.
{"formula": "Sr2Sb2O2S3", "space_group": "C2/m", "property": "effective masses", "method": {"name": "r²SCAN without spin–orbit coupling or phonons, as the bare bands' conductivity masses, averaged over each edge's carriers at 300 K", "program": "The DFT code and BoltzTraP2 26.3.1", "known_error": "In our tests against HSE06 with spin–orbit coupling, r²SCAN's mean masses were 8% off for the electrons of 12 semiconductors and 13% off for the holes of nine, which were mostly too light."}, "notes": ["A carrier's mass is the harmonic mean over directions.", "The distance to the next band is the least at one k-point, among the states within 0.1 eV of the edge.", "Spin–orbit coupling on its heavy atoms can change the masses markedly.", "Coordinates of k are in the reciprocal axes of the conventional cell.", "The remaining notes are on the crystal's structure and ground state.", "The gap in r²SCAN is typically 20 to 30% too narrow, by our tests."], "structure": {"cell": {"a": 13.006, "b": 3.904, "c": 9.479, "beta": 124.6}, "sites": [["Sr", "4i", 0.0933, 0, 0.3881], ["Sb", "4i", 0.3079, 0, 0.8576], ["O", "4i", 0.3151, 0, 0.6581], ["S", "2a", 0, 0, 0], ["S", "4i", 0.3661, 0, 0.2988]], "relaxed_in": "r²SCAN", "starting_structure": "a calculated one, made by putting other elements into a structure from the Materials Project or the Crystallography Open Database and relaxing it with the learned potential PET-OMat"}, "values": {"electron_mass_mₑ": 0.42, "electron_masses_by_direction_mₑ": {"along b": 0.19, "at 10° from [101]": 0.64, "at 11° from [10−1]": 4.1}, "electron_density_of_states_mass_mₑ": 0.72, "effective_density_of_conduction_states_at_300_K_per_cm3": 1.5e+19, "conduction_bottom_at": "Γ", "distance_to_the_next_conduction_band_eV": 0.7, "hole_mass_mₑ": 0.55, "hole_masses_by_direction_mₑ": {"at 14° from the normal to the bc plane": 0.28, "along b": 0.69, "at 14° from c": 2.8}, "hole_density_of_states_mass_mₑ": 0.83, "effective_density_of_valence_states_at_300_K_per_cm3": 1.9e+19, "valence_top_at": "zone-boundary point k = (1, 0, 0)", "distance_to_the_next_valence_band_eV": 1.65}, "ground_state": {"method": "r²SCAN", "program": "dft", "energy_above_hull_meV_per_atom": 5, "magnetic_order": "none"}, "run_times": {"this_property": ["r²SCAN single point with band energies (9 atoms, 48 k-points, bands at 85 k-points): 16 s on 4 vCPUs (AMD EPYC).", "r²SCAN single point with band energies, 4 runs (9 atoms, 48 k-points): from 8 s (bands at 261 k-points) to 11 s (bands at 320 k-points) on 16 vCPUs (AMD EPYC), summing to 39 s.", "BoltzTraP2, band interpolation and Boltzmann transport (9 atoms, 2 bands, 612 irreducible k-points): 6 s on 4 vCPUs (AMD EPYC).", "Together these used 12 vCPU-minutes."]}}